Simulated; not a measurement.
{"formula": "BaCaFe4O7", "space_group": "Cc", "property": "lattice thermal conductivity", "of": {"temperature_K": 300}, "method": {"name": "the phonons' Boltzmann equation with three-phonon, four-phonon and isotope scattering but none by spins, and wave-like tunnelling between branches, on forces from r²SCAN+U", "program": "The DFT code, phono3py 4.13 and FourPhonon 1.3, with our own scripts for the force constants", "known_error": "In our tests near 300 K, some in PBEsol, crystals that were too anharmonic for this method or had imaginary modes came out at 0.3 to 4 times the measured value."}, "notes": ["The crystal is taken as perfectly ordered, and any mixing of its elements on one kind of site, as in a solid solution, would usually lower the conductivity, and greatly if their masses differ widely.", "The forces are those of the antiferromagnetic state that was calculated, at 0 K. Heat that the spins carry is left out, and so is their scattering of phonons. That scattering would lower the lattice's part, above all where the spins are disordered. In our test at 300 K, MnF₂, MnO and MnTe, and NiO and Fe₂O₃ with a U, came out at 0.7 to 1.4 times their measured conductivities, but Cr₂O₃ at 3.4 times.", "An element's sites are numbered in the order in which the structure lists them.", "Wavevectors q are in the reciprocal axes of the conventional cell.", "The remaining notes are on the crystal's structure and ground state.", "In our tests on oxides, the gap in r²SCAN with a U missed measured ones by 0.5 eV on average, and was about as often too wide as too narrow.", "r²SCAN+U can choose the wrong magnetic order, or give one to a crystal that really has none.", "With a U, an order of the d orbitals can distort a crystal far more than it really does."], "caution": "Some of these results are doubtful; see the notes after them.", "values": {"conductivity_W_per_m_K": null}, "structure": {"cell": {"a": 6.433, "b": 10.957, "c": 10.348, "beta": 91.28}, "sites": [["Ba", "4a", 0, 0.1693, 0], ["Ca", "4a", 0.0056, 0.1697, 0.624], ["Fe", "4a", 0.0089, 0.4933, 0.5615], ["Fe", "4a", 0.2656, 0.0868, 0.3144], ["Fe", "4a", 0.2804, 0.4255, 0.8165], ["Fe", "4a", 0.4738, 0.1828, 0.809], ["O", "4a", 0.002, 0.5, 0.2454], ["O", "4a", 0.0421, 0.0166, 0.7771], ["O", "4a", 0.2453, 0.2444, 0.2493], ["O", "4a", 0.269, 0.4592, 0.0025], ["O", "4a", 0.277, 0.2822, 0.7117], ["O", "4a", 0.3046, 0.1023, 0.495], ["O", "4a", 0.4302, 0.1578, 0.9912]], "relaxed_in": "r²SCAN+U (U = 2.5 eV on Fe)", "starting_structure": "a calculated one from the Open Quantum Materials Database"}, "ground_state": {"method": "r²SCAN+U", "program": "dft", "energy_above_hull_meV_per_atom": 23, "magnetic_order": "antiferromagnetic"}, "notes_on_the_results": {"notes": ["Those differ slightly, which adds to the error of any difference between the runs, and can by itself fail a check.", "The conductivity isn't settled, since at 300 K the calculated widths of its phonons are on average 8.2% of their frequencies, and we trust this perturbation theory only up to 8%. Without four-phonon scattering, whose calculated rates are unsure once they are so high, the mean width would be 5.4%. The fitted force constants give no imaginary phonon.", "The solution itself came to 0.85 W/(m K), as a mean over directions. That and the figures below may be far off, and count as no values. In our tests, crystals that were too anharmonic mostly came out at 0.4 to 0.9 times their measured conductivities, but CuI at 4 times. The force constants were fitted to the forces in 70 randomly displaced supercells, with Born charges found by perturbation theory with PBEsol+U, on the crystal as relaxed in that, with a U of 3.5 eV on Fe.", "By direction, the solution came to 0.89 W/(m K) along a, 0.83 along b and 0.84 along c, and its principal values are 0.78, 0.83 and 0.96. The lowest lies 36° from c.", "The heat capacity is 2.40 MJ/(m³ K). In displacements as large as classical thermal motion's, the cubic forces are 21% of the harmonic ones. The strongest bonds set that figure, which says little of a loosely held atom. Over all the modes, most of which carry little heat, the phonons' widths are on average 8.2% of their frequencies, and would be 5.4% without four-phonon scattering. Four-phonon collisions make 30% of the scattering of those that carry the heat.", "Half of the heat is carried by phonons below 55 cm⁻¹, and nine tenths below 320, in a spectrum that reaches 673. Half is carried by free paths of over 1.2 nm, in modes that hold 1.4% of the heat capacity. Half is carried by phonons that are faster than 1.6 km/s, and half by those that live longer than 0.93 ps. These medians follow whichever modes still carry the heat, so more scattering can raise them.", "By frequency, in steps of 50 cm⁻¹ from zero, the shares of the heat are 46, 14, 12, 8, 6, 4, 1, 2, 2 and 1%, with 4% above 500. By branch, counted from the lowest at each wavevector, the first 6 carry 14, 29, 6, 3, 2 and 2%, and the other 72 together 44%.", "These are the 8 modes with the largest shares of the heat on this mesh of 210 wavevectors, each with its number of equivalent wavevectors, its frequency, speed and lifetime, and their joint share: branch 2 at q = (1/7, 0, 0), ×2, 19 cm⁻¹, 2.6 km/s, 18 ps, 7.0%; branch 2 at q = (0, 1/3, 0), ×2, 30 cm⁻¹, 2.7 km/s, 8.1 ps, 5.1%; branch 1 at q = (1/7, 0, 1/5), ×2, 27 cm⁻¹, 2.6 km/s, 8.6 ps, 2.9%; branch 2 at q = (1/7, 1/3, 0), ×4, 35 cm⁻¹, 2.4 km/s, 3.9 ps, 2.9%; branch 1 at q = (0, 1/3, 0), ×2, 25 cm⁻¹, 2.2 km/s, 6.0 ps, 2.6%; branch 2 at q = (0, 1/3, 1/5), ×4, 33 cm⁻¹, 2.4 km/s, 2.7 ps, 2.0%; branch 3 at q = (0, 0, 1/5), ×2, 37 cm⁻¹, 5.3 km/s, 1.4 ps, 2.0%; branch 2 at q = (1/7, 1/3, −1/5), ×4, 34 cm⁻¹, 2.4 km/s, 3.2 ps, 1.9%. The modes nearest Γ also stand for the longer waves that the mesh misses, so their shares, and those of the lowest frequencies, depend on the mesh. The four-phonon rates are sampled at random, so the lifetime and share of a mode that is scattered mostly that way can be far off.", "It would be 31% higher without four-phonon scattering, the same with one isotope of each element, and the same by relaxation times. Tunnelling between modes gives 64% of it, or 0.55 W/(m K), which is left out of the shares of the heat above. Our own correction for the longest sound waves, which phono3py's mesh samples poorly, gives 5% of the conductivity. In grains of 100 nm, whose walls scatter every phonon, it is 0.83 W/(m K), or 98% as much. That includes 0.55 W/(m K) of tunnelling, which was calculated again with the walls' scattering added to the modes' widths. Of the heat in those grains, tunnelling aside, half is carried below 66 cm⁻¹ and nine tenths below 335, and the lowest three branches carry 45%. With tunnelling, the conductivity within such a grain is 0.86 W/(m K) along a, 0.80 along b and 0.83 along c. Tunnelling isn't calculated again for the mean values without four-phonon scattering and with one isotope of each element, but is held at 0.55 W/(m K).", "By the fitted force constants, the lowest optical mode at Γ is 46 cm⁻¹, with 45% of its kinetic energy on O (33% on O3), 34% on Ba and 19% on Fe; and the lowest mode of the waves that double the cell, at q = (1/2, 1/2, 1/2), is 25 cm⁻¹, with 70% of its kinetic energy on Ba and 21% on O (11% on O3). Under 40 cm⁻¹ the fit can be off by tens of cm⁻¹, and can hide a weak instability. A mode can be low because its atoms are heavy, so these shares needn't show which atom is held most loosely.", "At 300 K its phonons are strongly damped. Heat then also shifts their frequencies, which is left out, and can change the value by a third or more.", "A separate calculation of its harmonic spectrum, by frozen waves, found no imaginary mode at its own wavevectors.", "The remaining notes are on the crystal's structure and ground state.", "The crystal's relaxation began in space group P31c with 26 atoms in the primitive cell, and didn't keep that symmetry.", "Started from a learned potential's guess instead, DFT relaxes the crystal into another form, with space group Cc and 13.99 Å³ per atom, which is 3 meV per atom lower.", "The lowest calculated mixture of competing phases rests on the fitted energy of Fe, with which that metal's compounds are usually off by 0.1 eV for each of its atoms, and seldom by over 0.3. Alloys and other metal-rich compounds of Fe are left out in r²SCAN+U, and one of them might lower the mixture."]}, "run_times": {"this_property": ["Drawing of randomly displaced supercells: 9 s on 4 vCPUs (AMD EPYC).", "r²SCAN+U single point, 72 runs (spin-polarised): from 2.6 min (156 atoms, 6 k-points) to 30 min (260 atoms, 6 k-points) on 16 vCPUs (AMD EPYC), summing to 12 h.", "r²SCAN+U single point (260 atoms, 2×2×2 k-mesh, spin-polarised): 19 min on 32 vCPUs (AMD EPYC).", "r²SCAN+U single point, with its SCF unconverged (156 atoms, 6 k-points, spin-polarised): 4.1 h on 16 vCPUs (AMD EPYC).", "r²SCAN+U single point (156 atoms, 6 k-points, spin-polarised): 96 min on 32 vCPUs (Intel Xeon).", "PBEsol+U single point, 3 runs (52 atoms, spin-polarised): from 29 s (16 k-points) to 76 s (60 k-points) on 16 vCPUs (AMD EPYC), summing to 2.5 min.", "PBEsol+U search for the lowest filling of the orbitals (52 atoms, 4 k-points, spin-polarised, light settings): 3.1 min on 16 vCPUs (AMD EPYC).", "PBEsol+U relaxation (52 atoms, 16 k-points, spin-polarised, 10 steps): 1.7 min on 16 vCPUs (AMD EPYC).", "PBEsol+U single point with band energies, 2 runs (52 atoms, 60 k-points, spin-polarised): 2.7 min (bands at 64 k-points) and 2.8 min (bands at 56 k-points) on 16 vCPUs (AMD EPYC).", "PBEsol+U DFPT permittivity and Born charges with their ground state (52 atoms, 45 k-points, further k-points of its own for the field's response, spin-polarised): 15 min on 16 vCPUs (AMD EPYC).", "phono3py and FourPhonon, phonon Boltzmann transport with three-phonon scattering and randomly sampled four-phonon processes, after a fit of force constants to given forces (26 atoms, 210 three-phonon q-points): 33 min on 16 vCPUs (AMD EPYC).", "Together these used 333 vCPU-hours."]}}